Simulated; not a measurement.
{"formula": "Y5Co", "space_group": "C2/m", "property": "magnetic ground state among collinear orders", "method": {"name": "r²SCAN", "program": "dft", "known_error": "On metals of V to Ni other than oxides and halides in our tests, it told rightly whether a magnet has a net moment or is an antiferromagnet in 82 of 96, made strong magnets' net moments 14% too large on average, and gave moments to 13 of 22 that have no magnetic order. Its competing phases and elements may have used any of our builds. Put on one zero, their energies agreed within 0.13 meV per atom in nine of ten, but about one magnetic run in fifty ended in another state."}, "notes": ["The moments are spins alone, and a site's is that within a sphere whose radius is about 0.4 of its atom's shortest bond.", "A label such as Y2 counts that element's sites, in the structure's order.", "r²SCAN puts the magnetic metals Cr, Fe and Co too low in energy beside many of their compounds, so one that has been made can seem unstable, most of all where that element is among its competing phases.", "Plain r²SCAN's moments in the antiferromagnetic metals that we tested were about right where the measured ones are large, but 1 to 2 μB too high where those are about 2 μB or less. Plain r²SCAN also gives moments, small or large, to many metals that have no magnetic order."], "caution": "Some of these results are doubtful; see the notes after them.", "values": {"magnetic_order": "antiferromagnetic", "kind_of_order_is_decided_in_this_method": true, "net_moment_μB_per_formula_unit": 0.0, "site_moments_μB": {"Y2": [0.07, -0.07], "Y3": [0.07, -0.07], "Co": [1.58, -1.58]}, "list_of_orders": [{"order": "the ground state's order (spins opposed in none of the Co–Co pairs at 3.60 Å, all at 6.37 Å and all at 8.55 Å)", "energy_meV_per_magnetic_atom": -36}, {"order": "spins opposed in none of the Co–Co pairs at 3.60 Å, all at 6.37 Å and half at 8.55 Å", "energy_meV_per_magnetic_atom": -23}, {"order": "spins opposed in none of the Co–Co pairs at 3.60 Å, all at 6.37 Å and none at 8.55 Å", "energy_meV_per_magnetic_atom": -10.8}, {"order": "parallel spins", "energy_meV_per_magnetic_atom": 0}, {"order": "spins opposed in all of the Co–Co pairs at 3.60 Å, half at 6.37 Å and none at 8.55 Å", "energy_meV_per_magnetic_atom": 108}]}, "structure": {"cell": {"a": 12.271, "b": 3.577, "c": 8.514, "beta": 112.08}, "sites": [["Y", "2a", 0, 0, 0], ["Y", "4i", 0.3353, 0, 0.2175], ["Y", "4i", 0.3705, 0, 0.6311], ["Co", "2c", 0, 0, 0.5]], "relaxed_in": "r²SCAN", "starting_structure": "a calculated one from the Alexandria database"}, "ground_state": {"method": "r²SCAN", "program": "dft", "energy_above_hull_meV_per_atom": 44}, "notes_on_the_results": {"notes": ["By their coarse meshes of k-points, the list's energies can be several meV off.", "Spins are parallel out to 3.58 Å, and opposed in all of the Co–Co pairs at 6.39 Å and in none at 7.15 Å.", "This is the lowest state found from 11 collinear starts. The list's distances and energies, per Co, are from rougher runs with fewer k-points, on the structure relaxed from parallel spins. With the two compared states relaxed and with the full k-points, this state lies 55 meV per Co below parallel spins. The list leaves out further states, from +33 up."]}}